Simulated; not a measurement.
{"formula": "CaAu4In5", "space_group": "C2/m", "property": "electric field gradients and quadrupole couplings", "method": {"name": "r²SCAN", "program": "dft", "known_error": "These runs use's own PAW data, which differ from the ground state's."}, "notes": ["The gradients are for atoms at rest. Vzz is the tensor's principal value of largest size. A coupling is the size of eQVzz/h, for the isotope's tabulated quadrupole moment Q (Stone, IAEA, INDC(NDS)-0833, 2021). A site's number counts its element's sites in the structure's order.", "Spin–orbit coupling is left out, which can move the gradients at and beside Au and In. In our tests it moved some heavy elements' by next to nothing, and Bi's in Bi₂Se₃ by over half."], "caution": "Some of these results are doubtful; see the notes after them.", "structure": {"cell": {"a": 14.064, "b": 4.731, "c": 7.041, "beta": 94.5}, "sites": [["Ca", "2a", 0, 0, 0], ["Au", "4i", 0.1715, 0, 0.7525], ["Au", "4i", 0.4776, 0, 0.738], ["In", "2c", 0, 0, 0.5], ["In", "4i", 0.3205, 0, 0.4823], ["In", "4i", 0.3328, 0, 0.0121]], "relaxed_in": "r²SCAN", "starting_structure": "a calculated one from the Alexandria database"}, "values": {"sites": {"Ca": {"Vzz_1e21_V_per_m2": 3.28, "asymmetry": 0.13, "isotope": "43Ca", "quadrupole_coupling_size_MHz": 3.24, "highest_NQR_line_MHz": 0.693}, "Au1": {"Vzz_1e21_V_per_m2": 8.99, "asymmetry": 0.54, "Vzz_axis": "at 53° to its shortest bond (to In)", "isotope": "197Au", "quadrupole_coupling_size_MHz": 119, "highest_NQR_line_MHz": 62.3}, "Au2": {"Vzz_1e21_V_per_m2": -2.38, "asymmetry": 0.38, "Vzz_axis": "at 59° to its shortest bond (to In)", "isotope": "197Au", "quadrupole_coupling_size_MHz": 31.4, "highest_NQR_line_MHz": 16.1}, "In1": {"Vzz_1e21_V_per_m2": -13.0, "asymmetry": 0.66, "isotope": "115In", "quadrupole_coupling_size_MHz": 243, "highest_NQR_line_MHz": 39.0}, "In2": {"Vzz_1e21_V_per_m2": 3.04, "asymmetry": 0.95, "isotope": "115In", "quadrupole_coupling_size_MHz": 56.7, "highest_NQR_line_MHz": 8.73}, "In3": {"Vzz_1e21_V_per_m2": 6.26, "asymmetry": 0.58, "isotope": "115In", "quadrupole_coupling_size_MHz": 117, "highest_NQR_line_MHz": 18.9}}}, "ground_state": {"method": "r²SCAN", "program": "dft", "energy_above_hull_meV_per_atom": 80, "magnetic_order": "none"}, "notes_on_the_results": {"notes": ["At Au2, a coarser mesh of k-points changes the gradient by 6%.", "By Löwdin's projections in the DFT code, Au1's d orbitals hold 9.62 electrons, and dxy + dx²−y² − (dxz + dyz)/2 − dz² is −0.02, with z along the axis of Vzz; Au2's d orbitals hold 9.67 electrons, and dxy + dx²−y² − (dxz + dyz)/2 − dz² is 0.00, with z along the axis of Vzz. These counts move charge from anions to cations, so they compare only between sites with like neighbours, and to about 0.03 electron. A positive imbalance makes Vzz more positive, but uneven p orbitals, which aren't counted, often outweigh it.", "The gradient at Au1 and Au2 is less sure than the known error says. Those of linear gold(I) were 11 to 38% too small, and those of square-planar gold(III) up to 1.9 mm/s off, most of all where the measured one is near zero.", "At Ca, In1, In2 and In3, a coarser mesh of k-points may change the gradient by up to a quarter, or by 0.04 × 10²¹ V/m² where it is small.", "Where the asymmetry is near 1, Vzz's sign and axis say little."]}, "run_times": {"this_property": ["r²SCAN single point with electric field gradients (10 atoms, 1,920 k-points): 46 s on 16 vCPUs (Intel Xeon).", "r²SCAN single point with electric field gradients on a coarser k-mesh as a check (10 atoms, 900 k-points): 68 s on 4 vCPUs (Intel Xeon).", "r²SCAN single point (10 atoms, 384 k-points): 31 s on 16 vCPUs (Intel Xeon).", "Together these used 25 vCPU-minutes."]}}